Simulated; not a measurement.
{"formula": "Sr(BrO3)2", "space_group": "Cc", "property": "band gap", "method": {"name": "HSE06, without phonons or spin–orbit coupling, but for the values that name the coupling", "program": "dft"}, "notes": ["HSE06's band edges were sought on its k-mesh, at points where the ground state's bands lie at or near their edges, and where its own levels pointed to a narrower gap. So a place that symmetry doesn't fix is usually taken from those bands, and is only rough.", "Coordinates of k are in the reciprocal axes of the conventional cell."], "values": {"band_gap_eV": 6.04, "gap_type": "indirect, but nearly direct", "valence_top_at": "near k = (0.19, 0, −0.19)", "conduction_bottom_at": "near k = (0.49, 0, −0.34)", "least_direct_gap_eV": 6.07, "least_direct_gap_at": "near k = (0.43, 0, −0.28)", "band_gap_with_spin_orbit_eV": 6.0}, "structure": {"cell": {"a": 7.591, "b": 11.775, "c": 7.435, "beta": 120.22}, "sites": [["Sr", "4a", 0, 0.1243, 0], ["Br", "4a", 0.0321, 0.4371, 0.9703], ["Br", "4a", 0.0914, 0.1855, 0.5447], ["O", "4a", 0.0297, 0.0815, 0.3709], ["O", "4a", 0.148, 0.1139, 0.7583], ["O", "4a", 0.1669, 0.4684, 0.4272], ["O", "4a", 0.1986, 0.3335, 0.1037], ["O", "4a", 0.3176, 0.2255, 0.5869], ["O", "4a", 0.3896, 0.1243, 0.2404]], "relaxed_in": "r²SCAN", "starting_structure": "a calculated one from the Materials Project"}, "ground_state": {"method": "r²SCAN", "program": "dft", "energy_above_hull_meV_per_atom": 98, "band_gap_eV": 4.91, "magnetic_order": "none"}, "notes_on_the_results": {"notes": ["At their nearest, the two edges' k-points lie 0.25 Å⁻¹ apart.", "The gap with spin–orbit coupling is HSE06's, less the 0.04 eV that the coupling takes from the gap in r²SCAN on this structure."], "on_the_method": {"known_error": "In our tests on 19 crystals other than halides to which it gave over 6 eV, HSE06 missed the measured gap, mostly an edge of absorption, by 0.65 eV on average, and was usually too narrow."}}, "run_times": {"this_property": ["HSE06 single point with band energies (18 atoms, 3×3×3 k-mesh, bands at 9 k-points): 29 s on 16 vCPUs (AMD EPYC).", "r²SCAN+SOC single point with band energies (18 atoms, 36 k-points, with a search for the band edges over many further k-points): 43 s on 16 vCPUs (AMD EPYC).", "Together these used 19 vCPU-minutes.", "Of these, the runs added for a study of the band edges with spin–orbit coupling (methods run: r²SCAN+SOC) used 11 vCPU-minutes.", "A calculation may also rest on runs that weren't added for it."]}}